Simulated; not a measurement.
{"formula": "Ni5(Se2O5)2(HSeO3)2Cl4", "space_group": "C2/c", "property": "refractive index and optical absorption", "method": {"name": "r²SCAN+U by independent particles, moved to HSE06's gap, without excitons, local fields, phonons or spin–orbit coupling", "program": "dft", "known_error": "We have no test on magnets, and in our tests on 54 other crystals with direct gaps over 1.2 eV, it missed the refractive index measured below the gap by 3% on average."}, "notes": ["In a magnet one shift for all transitions is crude, and those within an ion's own shell, which colour many such crystals, are missing.", "The onsets share the error of HSE06's gap. In our tests on 44 magnetic insulators of 3d metals, HSE06 missed the measured gap, mostly an edge of absorption, by 0.7 eV on average, and was usually too wide.", "Coordinates of k are in the reciprocal axes of the conventional cell.", "The remaining notes are on the crystal's structure and ground state.", "In our tests on oxides of divalent Mn or Ni, the gap in r²SCAN with a U was mostly too narrow, by up to 1.8 eV.", "r²SCAN+U can choose the wrong magnetic order, or give one to a crystal that really has none."], "caution": "The crystal's structure or ground state is in some doubt; see the notes after the results.", "structure": {"cell": {"a": 21.806, "b": 8.428, "c": 12.76, "beta": 118.14}, "sites": [["Ni", "4a", 0, 0, 0], ["Ni", "8f", 0.1638, 0.0774, 0.1899], ["Ni", "8f", 0.2431, 0.2029, 0.8748], ["H", "8f", 0.0281, 0.3459, 0.9448], ["Se", "8f", 0.0979, 0.1958, 0.9023], ["Se", "8f", 0.115, 0.2934, 0.5988], ["Se", "8f", 0.18, 0.4311, 0.2913], ["Cl", "8f", 0.0593, 0.1048, 0.198], ["Cl", "8f", 0.237, 0.0729, 0.4023], ["O", "8f", 0.035, 0.2253, 0.5541], ["O", "8f", 0.0712, 0.3742, 0.9414], ["O", "8f", 0.0986, 0.0678, 0.0061], ["O", "8f", 0.108, 0.4428, 0.6958], ["O", "8f", 0.1646, 0.1626, 0.7062], ["O", "8f", 0.1815, 0.2548, 0.9536], ["O", "8f", 0.1863, 0.3148, 0.1893], ["O", "8f", 0.2464, 0.4402, 0.8315]], "relaxed_in": "r²SCAN+U (U = 2.4 eV on Ni)", "starting_structure": "a calculated one from the Materials Project"}, "values": {"refractive_index_at_long_wavelengths": 1.84, "electronic_permittivity": 3.38, "refractive_index_at_589_nm": 1.88, "refractive_index_at_589_nm_by_polarisation": {"at 8° from c": 1.8, "nearly perpendicular to the bc plane": 1.91, "along b": 1.92}, "birefringence_at_long_wavelengths": 0.103, "birefringence_at_589_nm": 0.114, "abbe_number": 30, "onset_of_direct_absorption_at_1_per_μm_eV": 4.51, "onset_above_band_gap_eV": 0.31, "onset_of_direct_absorption_at_10_per_μm_eV": 5.07, "direct_absorption_at_589_nm_per_μm": 0, "efficiency_of_an_ideal_solar_cell_0.5_μm_thick_by_direct_absorption_percent": 0.0}, "ground_state": {"method": "r²SCAN+U", "program": "dft", "energy_above_hull_meV_per_atom": 0, "magnetic_order": "ferrimagnetic", "kind_of_order_is_decided_in_this_method": false}, "notes_on_the_results": {"notes": ["Every transition is moved up by 0.97 eV, which makes the least direct gap 4.33 eV, as in HSE06. The band gap in HSE06 is 4.20 eV, and without a phonon or the flip of a spin nothing is absorbed between the two.", "The transition across r²SCAN+U's least direct gap, at the zone-boundary point k = (1, 0, 0), is forbidden or nearly so: its Kane energy 2|p|²/m is under 0.01 eV. The first transition at that point whose mean Kane energy is 1 eV or more lies 1.02 eV higher.", "Some polarisation reaches 1 per μm at 4.49 eV, and at 4.68 eV all of them do, a spread of 0.19 eV. The first polarisation lies at 54° from a and the last at 24° from c, 88° apart.", "Up to 11 eV, the mean ε₂, smoothed by 0.1 eV, has a peak of 3.5 at 7.2 eV.", "The remaining notes are on the crystal's structure and ground state.", "The magnetic order is undecided, since the lowest states are too close to rank with confidence.", "The gap depends on the order: in r²SCAN+U and on the same k-points, another state, with opposed spins and no net moment, has a gap that is 0.18 eV wider."]}, "run_times": {"this_property": ["HSE06 single point with band energies (66 atoms, 6 k-points, bands at 1 k-point, spin-polarised): 2.7 min on 32 vCPUs (Intel Xeon).", "r²SCAN+U single point with independent-particle optics (66 atoms, 48 k-points, 576 bands, k·p interpolation between the k-points, spin-polarised): 14 min on 16 vCPUs (Intel Xeon).", "r²SCAN+U single point with independent-particle optics (66 atoms, 48 k-points, 1 k-point for the optics, 157 empty bands, spin-polarised): 13 min on 16 vCPUs (Intel Xeon).", "Together these used 8.5 vCPU-hours."]}}